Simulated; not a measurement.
{"formula": "K4MgW3O12", "space_group": "P-1", "property": "surface energy and band edges", "of": {"face": "(1 0 0)", "terminations": ["K, with O at 0.39 Å beneath it as cut", "O, with WO2 at 0.40 Å beneath it as cut"]}, "method": {"name": "r²SCAN on a slab", "program": "dft"}, "notes": ["The cut breaks 12.2 K–O (2.62 to 3.37 Å) and 2.0 W–O (1.80 Å) bonds per nm², for the two new faces together.", "The slab's two sides differ, so its energy and stress are their means, and any pair of numbers is in the order of the terminations.", "The slab is bare and stoichiometric. A learned potential (PET-OMat) chose its cut.", "The values leave out spin–orbit coupling.", "The remaining notes are on the crystal's structure and ground state.", "In a wide-gap oxide of Ti, V, Nb, Ta, Mo or W, the gap in r²SCAN is typically 0 to 15% below the measured edge of absorption, by our tests."], "caution": "Some of these results are doubtful; see the notes after them.", "values": {"mean_surface_energy_J_per_m2": null, "ionisation_energy_eV": null, "electron_affinity_eV": null}, "structure": {"cell": {"a": 7.791, "b": 9.92, "c": 9.964, "alpha": 93.2, "beta": 106.26, "gamma": 105.86}, "sites": [["K", "1a", 0, 0, 0], ["K", "1d", 0.5, 0, 0], ["K", "2i", 0.1422, 0.5635, 0.8843], ["K", "2i", 0.2451, 0.5269, 0.4717], ["K", "2i", 0.2817, 0.2401, 0.7774], ["Mg", "2i", 0.3395, 0.1222, 0.4512], ["W", "2i", 0.1162, 0.8516, 0.6088], ["W", "2i", 0.2616, 0.8151, 0.2554], ["W", "2i", 0.3809, 0.3585, 0.1906], ["O", "2i", 0.0543, 0.6973, 0.272], ["O", "2i", 0.1123, 0.1472, 0.4956], ["O", "2i", 0.1045, 0.6739, 0.6296], ["O", "2i", 0.1764, 0.9494, 0.7778], ["O", "2i", 0.2041, 0.4422, 0.1411], ["O", "2i", 0.2571, 0.9954, 0.268], ["O", "2i", 0.2672, 0.7825, 0.0814], ["O", "2i", 0.2965, 0.9237, 0.5294], ["O", "2i", 0.3404, 0.2171, 0.0563], ["O", "2i", 0.387, 0.3017, 0.3603], ["O", "2i", 0.4001, 0.5137, 0.7854], ["O", "2i", 0.4659, 0.7807, 0.3676]], "relaxed_in": "r²SCAN", "starting_structure": "a measured one from the Crystallography Open Database", "slab": {"atoms": 120, "thickness_A": 21.4, "surface_cell": {"a": 9.96, "b": 9.92, "gamma": 86.8}}}, "ground_state": {"method": "r²SCAN", "program": "dft", "energy_above_hull_meV_per_atom": 4, "magnetic_order": "none"}, "notes_on_the_results": {"notes": ["As cut, the slab has an electric field inside, from a polar cut or from charge that passes between its sides, and it wasn't relaxed. Another termination of this face needn't have one. Such a field tilts a slab's levels, and makes its energy depend on its thickness. So its figures are unreliable, and none is given as a value."], "on_the_method": {"known_error": "None applies, since it gives no value."}}, "run_times": {"this_property": ["The learned potential PET-OMat, first guess at the structure, which DFT may not use (40 atoms): 17 s on 4 vCPUs (AMD EPYC).", "The learned potential PET-OMat, screening and relaxations of candidate slabs, 5 runs: from 3.1 min (at most 128 atoms, 1 face) to 14 min (at most 128 atoms, 12 faces) on 16 vCPUs (AMD EPYC), summing to 32 min.", "r²SCAN relaxation in a fixed cell, 4 runs (6 k-points, cell with vacuum): from 1.7 min (80 atoms, 6 steps) to 3.0 min (120 atoms, 6 steps) on 16 vCPUs (Intel Xeon), summing to 9.0 min.", "r²SCAN single point, 19 runs: from 14 s (40 atoms, 3×3×3 k-mesh) to 19 min (120 atoms, 36 k-points, cell with vacuum) on 16 vCPUs (Intel Xeon), summing to 89 min.", "r²SCAN single point with band energies, 4 runs: from 14 s (40 atoms, 12 k-points, bands at 1 k-point) to 3.9 min (120 atoms, 9 k-points, bands at 17 k-points, cell with vacuum) on 16 vCPUs, summing to 5.9 min.", "HSE06 single point with band energies (40 atoms, 12 k-points, bands at 3 k-points): 55 s on 32 vCPUs (Intel Xeon).", "HSE06 single point, 2 runs (80 atoms, 4 k-points, cell with vacuum): 4.1 to 6.2 min each on 16 vCPUs (Intel Xeon).", "Together these used 40 vCPU-hours.", "These runs were for 5 cuts of its faces together."]}}